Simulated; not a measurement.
{"formula": "Ba6PtAgAu2", "space_group": "R3", "property": "Mössbauer parameters", "of": {"nucleus": "197Au"}, "method": {"name": "r²SCAN", "program": "dft", "known_error": "Those of linear gold(I) were 11 to 38% too small, and those of square-planar gold(III) up to 1.9 mm/s off, most of all where the measured one is near zero."}, "notes": ["Spin–orbit coupling is left out, which can move the gradients at and beside Pt and Au. In our tests it moved some heavy elements' by next to nothing, and Bi's in Bi₂Se₃ by over half.", "The line was fitted to shifts from −1.47 to +2.45 mm/s, so one outside that range may be further off."], "values": {"sites": {"Au1": {"isomer_shift_mm_per_s": null, "quadrupole_splitting_mm_per_s": -0.28, "Vzz_1e21_V_per_m2": -2.63, "asymmetry": 0, "Vzz_axis": "along c"}, "Au2": {"isomer_shift_mm_per_s": null, "quadrupole_splitting_mm_per_s": 0.13, "Vzz_1e21_V_per_m2": 1.26, "asymmetry": 0, "Vzz_axis": "along c"}}}, "structure": {"cell": {"a": 8.122, "c": 22.843}, "sites": [["Ba", "9b", 0.0038, 0.3238, 0], ["Ba", "9b", 0.0055, 0.6919, 0.8396], ["Pt", "3a", 0, 0, 0.923], ["Ag", "3a", 0, 0, 0.4221], ["Au", "3a", 0, 0, 0.2527], ["Au", "3a", 0, 0, 0.7454]], "relaxed_in": "r²SCAN", "starting_structure": "a calculated one from the Alexandria database"}, "ground_state": {"method": "r²SCAN", "program": "dft", "energy_above_hull_meV_per_atom": 36, "magnetic_order": "none"}, "notes_on_the_results": {"notes": ["The parameters are for atoms at rest. Velocities are for the γ ray of 77.3 keV. The splitting has the sign of eQVzz, for the ground level's tabulated quadrupole moment Q of +547 mb (Stone, IAEA, INDC(NDS)-0833, 2021). A site's number counts its element's sites in the structure's order.", "At Au1 the isomer shift comes out as +8.59 mm/s.", "At Au2 the isomer shift comes out as +8.60 mm/s.", "By Löwdin's projections in the DFT code, Au1's d orbitals hold 9.71 electrons, and dxy + dx²−y² − (dxz + dyz)/2 − dz² is −0.01, with z along the axis of Vzz; Au2's d orbitals hold 9.72 electrons, and dxy + dx²−y² − (dxz + dyz)/2 − dz² is 0.00, with z along the axis of Vzz. These counts move charge from anions to cations, so they compare only between sites with like neighbours, and to about 0.03 electron. A positive imbalance makes Vzz more positive, but uneven p orbitals, which aren't counted, often outweigh it.", "The isomer shift is against a source in Pt, from the density at the nucleus by a straight line that is fitted to the measured shifts of 12 sites. It misses those by nearly a fifth of their range, so the shift isn't given as a value."]}, "run_times": {"this_property": ["r²SCAN single point with electric field gradients (10 atoms, 10×10×10 k-mesh): 1.8 min on 16 vCPUs (Intel Xeon).", "r²SCAN single point with electric field gradients on a coarser k-mesh as a check (10 atoms, 448 k-points): 2.1 min on 4 vCPUs (Intel Xeon).", "r²SCAN single point (10 atoms, 6×6×6 k-mesh): 24 s on 16 vCPUs (AMD EPYC).", "Together these used 44 vCPU-minutes."]}}